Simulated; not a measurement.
{"formula": "VMnNiIr", "space_group": "Pmmm", "property": "relaxed structure and formation energy", "method": {"name": "r²SCAN", "program": "dft", "known_error": "On magnetic metals in our tests, it missed measured formation enthalpies by 0.08 eV per atom and volumes by 2% on average. Its competing phases and elements may have used any of our builds. Put on one zero, their energies agreed within 0.13 meV per atom in nine of ten, but about one magnetic run in fifty ended in another state."}, "notes": ["A learned potential took the relaxation's first steps, and DFT finished it. No distortion of lower symmetry was looked for, except any that an order of spins or orbitals brings, so the crystal may be unstable against one.", "The values with spin–orbit coupling rest on a further run, with no atom moved and the spins started along c. All the others leave it out.", "The hull is built from a list of measured and predicted phases of these elements, in the same method. Most of those were relaxed by a learned potential and then loosely by DFT, which in a few left the potential's cell as it was.", "In our tests the cohesive energies of 22 transition metals missed by 0.4 eV per atom on average, and a compound carries its elements' errors in proportion.", "The states at the Fermi level are averaged over about 0.1 eV.", "Our list of phases has no other structure of this formula, so none was compared.", "r²SCAN can give a metal moments that are too large, or that the real one lacks, and can choose the wrong order."], "structure": {"cell": {"a": 3.674, "b": 3.653, "c": 3.806}, "sites": [["V", "1a", 0, 0, 0], ["Mn", "1d", 0.5, 0, 0.5], ["Ni", "1g", 0, 0.5, 0.5], ["Ir", "1f", 0.5, 0.5, 0]], "relaxed_in": "r²SCAN", "before_relaxation": {"source": "a calculated one from the Alexandria database", "space_group": "Pmmm", "cell": {"a": 3.642, "b": 3.717, "c": 3.734}, "sites": [["V", "1a", 0, 0, 0], ["Mn", "1d", 0.5, 0, 0.5], ["Ni", "1g", 0, 0.5, 0.5], ["Ir", "1f", 0.5, 0.5, 0]]}}, "values": {"formation_energy_eV_per_atom": -0.392, "energy_above_hull_meV_per_atom": 56, "cohesive_energy_eV_per_atom": 5.31, "band_gap_eV": 0.0, "states_at_fermi_level_per_eV_per_atom": 0.74, "unenhanced_sommerfeld_coefficient_mJ_per_K2_per_mol_of_atoms": 1.75, "density_g_per_cm3": 11.6, "volume_Å3_per_atom": 12.77, "magnetic_order": "ferrimagnetic", "kind_of_order_is_decided_in_this_method": true, "net_moment_μB_per_formula_unit": 2.41, "formation_energy_with_spin_orbit_eV_per_atom": -0.391, "band_gap_with_spin_orbit_eV": 0.0, "states_at_fermi_level_with_spin_orbit_per_eV_per_atom": 0.77, "dimensions_of_bonding": 3, "is_polar": false, "nearest_neighbours_Å": {"Mn–Ni": 2.59, "V–Ir": 2.59}, "neighbours": {"V": "4 Ir at 2.59 Å, 4 Ni at 2.64 Å and 4 Mn at 2.65 Å [cuboctahedron]", "Mn": "4 Ni at 2.59 Å, 4 Ir at 2.64 Å and 4 V at 2.65 Å [cuboctahedron]", "Ni": "4 Mn at 2.59 Å, 4 V at 2.64 Å and 4 Ir at 2.65 Å [cuboctahedron]", "Ir": "4 V at 2.59 Å, 4 Mn at 2.64 Å and 4 Ni at 2.65 Å [cuboctahedron]"}, "shortest_distances_of_other_pairs_Å": {"V–V": 3.65, "Mn–Mn": 3.65, "Ni–Ni": 3.65, "Ir–Ir": 3.65}, "lowest_mixture_of_other_formulas": [{"formula": "VIr", "space_group": "Cmmm", "share_of_atoms": 0.5, "formation_energy_eV_per_atom": -0.605, "structure_is_from": "the Materials Project"}, {"formula": "MnNi", "space_group": "Pm-3m", "share_of_atoms": 0.5, "formation_energy_eV_per_atom": -0.292, "structure_is_from": "the Materials Project"}], "energy_above_that_mixture_meV_per_atom": 56}, "notes_on_the_results": {"notes": ["The formation energy is relative to bcc V, antiferromagnetic δ-Mn (lower in r²SCAN than its usual form), ferromagnetic fcc Ni and fcc Ir."]}, "run_times": {"relaxation_and_ground_state": ["The learned potential PET-OMat, first guess at the structure, which DFT may not use (4 atoms): 11 s on 4 vCPUs (AMD EPYC).", "r²SCAN single point (4 atoms, 200 k-points, spin-polarised): 11 s on 4 vCPUs (Intel Xeon).", "r²SCAN relaxation (4 atoms, 686 k-points, spin-polarised, 6 steps): 29 s on 4 vCPUs (Intel Xeon).", "r²SCAN relaxation, 2 runs (spin-polarised): 23 s (4 atoms, 4,056 k-points, 5 steps) and 31 s (8 atoms, 350 k-points, 7 steps) on 16 vCPUs (Intel Xeon).", "r²SCAN single point, 15 runs (spin-polarised, light settings): from 5 s (4 atoms, 588 k-points) to 19 s (8 atoms, 320 k-points) on 4 vCPUs, summing to 2.7 min.", "r²SCAN single point (8 atoms, 900 k-points, spin-polarised): 20 s on 16 vCPUs (Intel Xeon).", "r²SCAN single point with band energies (4 atoms, 4,056 k-points, bands at 667 k-points, spin-polarised): 16 s on 16 vCPUs (Intel Xeon).", "r²SCAN single point with density of states (4 atoms, 2,662 k-points, spin-polarised): 12 s on 16 vCPUs (Intel Xeon).", "r²SCAN+SOC single point with density of states (4 atoms, 2,662 k-points): 51 s on 16 vCPUs (Intel Xeon).", "Together these used 55 vCPU-minutes."]}}